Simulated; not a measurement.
{"property": "binding energies and charge levels of a defect pair", "host": "zinc-blende ZnSe", "formula": "ZnSe", "space_group": "F-43m", "defect": "Li on a site of Zn next to Li on a site of Zn", "symbol": "Li_Zn–Li_Zn", "method": "The defects' values and the gaps are calculated by DFT, and not measured. The main ones are the hybrid HSE06's, with r²SCAN's beside them where those were obtained. The program is the DFT code (and for some runs version 0.2.0), a plane-wave PAW code, at 420 eV, with one mean-value k-point in each supercell. In every functional the cell is held at r²SCAN's lattice, and the host's sites and the distances between them are r²SCAN's. At each charge r²SCAN relaxed many starts in the small cell (sites, bonds made or broken, spins and random moves), and the best of those in the main cell. HSE06 then relaxed the best few at the charges that might be stable, with further starts where a carrier might settle on one atom. Charged cells have Kumagai and Oba's correction (Phys. Rev. B 89, 195205), by our own code, with the static permittivity. Band edges are the perfect crystal's in the same functional, a hybrid's from a coarse mesh plus r²SCAN's change to a fine one, and they aren't shifted to the measured gap. As a check of the size, r²SCAN's lowest structures were relaxed again in the large cell. There is no spin–orbit coupling, dispersion term or vibrational energy. Each run's spin is collinear and fixed. Open shells with no net spin were tried only on dangling bonds in a covalent crystal, or where some moments had turned over by themselves. Holes on separate anions were mostly tried only with parallel spins, so their net spin is undecided.", "known_error": "Against 60 measured levels of pairs, most of them in Si and none a deep one in an oxide, this method's HSE06 missed by 0.09 eV on average and by at most 0.42, so close levels or spins may be in the wrong order, and 14 of the 60 came out metastable or at or beyond a band's edge. Against 18 measured binding energies HSE06 missed by 0.21 eV on average and by at most 0.74, nearly always binding too strongly. Other functionals' values weren't checked against measurements. Levels in wide-gap oxides and nitrides are probably less sure, since they move with the share of exact exchange. The large cell moved about 95% of r²SCAN's levels and bindings by 0.09 eV or less, though it tends to move a layered host's further. Searching 61 defects again, with three times the random moves, found a lower state in HSE06 for 5 of them, by 0.2 to 0.5 eV, and at 7 of 183 stable charges.", "definitions": "The two parts are nearest neighbours of their kinds of site, and an interstitial lies beside its partner or on an atom beside it. A binding energy is the separate parts' energy less the pair's, so it's positive where they attract. At a fixed charge the parts share it in the cheapest way that their counted states allow, which may leave a hole (h⁺) or an electron (e⁻) to the crystal. At a given Fermi level each has its own stable charge, and electrons come and go at that level. A neutral defect is the lowest of its neutral state and its charged ones with their carriers given to the crystal, at the band's edge or self-trapped. Each charge has the lowest sites, shape and spin that were found for it, so a level may join states on unlike sites. Levels are thermodynamic. Stable charges, structures and unlabelled values are HSE06's. A level at or just beyond an edge is of a localised state, and may lie inside the real gap, above all where HSE06's is too narrow. Another functional's values are for the same charges, from its own valence band, and may lie outside its own gap. They're left out where no such state was obtained in it, or its lowest isn't counted. A state isn't counted if a carrier has over 30% of its weight spread on the far half of the atoms, so shallow, hydrogen-like levels are missing, and such a donor or acceptor shows as charged across the gap. Nor is one in which the host breaks down at an extreme charge, by joining its anions with more holes than the parts bring or by further atoms leaving their sites, though most that have a milder charge's shape do count, as do most pairs with v_O at +2. Such states weren't searched in full. A state's energy is its cell's less the perfect cell's, with its electrons exchanged at the valence band's top and no reservoir for its atoms. Its nearest atoms are in Å from its middle. An atom's moment is the spin in its share of the cell, which can be a neighbour's dangling bond's. A small v is a vacancy.", "notes_with_values_in_HSE06_unless_they_name_another_method": [], "band_gap_eV": {"HSE06": 2.42, "r2SCAN": 1.87}, "binding_energies": {"at_fixed_charge": [{"reaction": "Li_Zn(-1) + Li_Zn(-1) + 2 h⁺ → Li_Zn–Li_Zn(0)", "binding_eV": {"HSE06": 0.6}}, {"reaction": "Li_Zn(-1) + Li_Zn(-1) → Li_Zn–Li_Zn(-2)", "binding_eV": {"HSE06": -0.43, "r2SCAN": -0.41, "r2SCAN_in_the_large_cell": -0.41}}], "by_fermi_level_in_HSE06": [{"fermi_level": "the valence band's top", "reaction": "Li_Zn(-1) + Li_Zn(-1) → Li_Zn–Li_Zn(0) + 2 e⁻", "binding_eV": {"HSE06": 0.6}}, {"fermi_level": "mid-gap", "reaction": "Li_Zn(-1) + Li_Zn(-1) → Li_Zn–Li_Zn(-2)", "binding_eV": {"HSE06": -0.43}}, {"fermi_level": "the conduction band's bottom", "reaction": "Li_Zn(-1) + Li_Zn(-1) → Li_Zn–Li_Zn(-2)", "binding_eV": {"HSE06": -0.43}}], "between_neutral_defects_in_HSE06": {"binding_eV": {"HSE06": 0.6}, "with_their_carriers_in_the_crystal": ["Li_Zn(-1)"]}, "further_apart_in_r2SCAN": {"charge": -2, "about": "Some pairings beyond nearest neighbours, on the nearest pair's kinds of site, each relaxed once at its spin, with no search. A negative energy means that it's bound more strongly.", "pairings": [{"sites_apart_Å": 5.67, "energy_above_the_nearest_pair_eV": {"r2SCAN": -0.15}}]}}, "stable_charges_in_HSE06": [0, -2], "charge_transition_levels": [{"transition": "(0/-2)", "above_valence_band_eV": {"HSE06": 0.52, "r2SCAN": 0.09, "r2SCAN_in_the_large_cell": 0.08}, "below_conduction_band_in_HSE06_eV": 1.9}], "levels_of_metastable_charges_between": [{"transition": "(0/-1)", "above_valence_band_eV": {"HSE06": 0.55, "r2SCAN": -0.19, "r2SCAN_in_the_large_cell": -0.17}, "below_conduction_band_in_HSE06_eV": 1.86}, {"transition": "(-1/-2)", "above_valence_band_eV": {"HSE06": 0.48, "r2SCAN": 0.36, "r2SCAN_in_the_large_cell": 0.33}, "below_conduction_band_in_HSE06_eV": 1.94}], "parts_alone": {"Li_Zn": {"stable_charges_in_HSE06": [-1], "charge_transition_levels": []}}, "states": [{"method": "HSE06", "charge": 0, "stable_for_fermi_levels_eV": [0.0, 0.52], "net_spin_μB": 0, "structure": "One Li lies on a 4-fold site of Zn, with 3 Se at 2.41 to 2.44 Å. One Li lies 0.51 Å from a 4-fold site of Zn, with 4 Se at 2.35 to 2.51 Å. Those two atoms are 4.02 Å apart. Of the host's other atoms, these have drawn together: Se–Se from 4.01 to 2.41 Å. Of the host's other atoms, these have drawn apart: Zn–Se from 2.45 to 3.81 Å.", "energy_eV": {"HSE06": 6229.68}, "of_which_Kumagai_Oba_correction_eV": 0, "nearest_atoms": ["Li 1.41 0.19 1.41", "Li -1.41 -0.19 -1.41", "Se 0.06 -1.21 -2.95", "Se -2.95 -1.21 0.06", "Se 2.78 -1.11 -0.09", "Se -0.09 -1.11 2.78", "Se 2.75 1.73 2.75", "Se -0.59 2.01 -0.59", "Se -2.29 1.98 -2.29"], "next_state_found": {"method": "HSE06", "higher_by_eV": {"HSE06": 0.28}, "net_spin_μB": 0, "structure": "One Li lies 0.51 Å from a 4-fold site of Zn, with 4 Se at 2.35 to 2.51 Å. One Li lies on a 4-fold site of Zn, with 4 Se at 2.42 to 2.53 Å. Those two atoms are 4.40 Å apart. Of the host's other atoms, these have drawn together: Se–Se from 4.01 to 2.40 Å. Of the host's other atoms, these have drawn apart: Zn–Se from 2.45 to 3.84 Å and Zn–Se from 2.45 to 3.67 Å."}}, {"method": "HSE06", "charge": -1, "stable_for_fermi_levels_eV": null, "net_spin_μB": 1, "structure": "One Li lies on a 4-fold site of Zn, with 4 Se at 2.43 to 2.54 Å. One Li lies on a 4-fold site of Zn, with 4 Se at 2.43 to 2.56 Å. Those two atoms are 3.93 Å apart. Its largest moments, in μB, are 0.42 on Se.", "energy_eV": {"HSE06": 6230.231}, "of_which_Kumagai_Oba_correction_eV": 0.194}, {"method": "HSE06", "charge": -2, "stable_for_fermi_levels_eV": [0.52, 2.42], "net_spin_μB": 0, "structure": "One Li lies on a 4-fold site of Zn, with 4 Se at 2.42 to 2.48 Å. One Li lies on a 4-fold site of Zn, with 4 Se at 2.42 to 2.48 Å. Those two atoms are 3.95 Å apart.", "energy_eV": {"HSE06": 6230.712}, "of_which_Kumagai_Oba_correction_eV": 0.616, "nearest_atoms": ["Li -1.40 0.00 1.40", "Li 1.40 0.00 -1.40", "Se 0.00 -1.40 0.00", "Se 2.84 -1.40 -2.84", "Se -0.01 1.45 -2.82", "Se 0.00 1.45 2.84", "Se -2.84 -1.40 2.84", "Se -2.84 1.45 0.00", "Se 2.83 1.45 0.01"]}], "search": {"charges_tried": [-4, -3, -2, -1, 0, 1, 2], "r2SCAN_relaxations_in_the_small_cell": 256, "r2SCAN_relaxations_in_the_main_cell": 20, "HSE06_relaxations": 20}, "host_crystal": {"lattice": "relaxed in r²SCAN", "primitive_cell_Å": ["2.8330 -2.8330 0.0000", "-2.8330 0.0000 -2.8330", "2.8330 2.8330 0.0000"], "atoms_Å": ["Zn 0.0000 0.0000 0.0000", "Se 1.4165 -1.4165 -1.4165"], "static_permittivity_in_r2SCAN_xx_yy_zz": [9.5, 9.5, 9.5], "supercells": {"small": {"atoms": 64, "nearest_image_Å": 11.3}, "main": {"atoms": 216, "nearest_image_Å": 17.0, "matrix": [[-3, 0, 3], [-3, 0, -3], [-3, -6, -3]], "k_point": [0.23, -0.23, -0.25]}, "large": {"atoms": 440, "nearest_image_Å": 23.7}}}, "run_times": ["search of many r²SCAN relaxations, four at a time, in the small cell, 9 runs (64 atoms): 620 to 2,198 s each on 16 vCPUs (AMD EPYC, Intel Xeon).", "r²SCAN relaxation, in the main cell: 73 s on 32 vCPUs (AMD EPYC).", "r²SCAN relaxation, in the main cell, 21 runs: 6 to 16 s each on one H100.", "HSE06 band edges, in the primitive cell (2 atoms): 11 s on 32 vCPUs (AMD EPYC).", "r²SCAN band edges, in the primitive cell, 2 runs (2 atoms): 5 to 31 s each on 32 vCPUs (AMD EPYC).", "HSE06 relaxation, in the main cell, 21 runs: 16 to 3,338 s each on one H100.", "r²SCAN relaxation, in the large cell, 4 runs: 13 to 35 s each on one H100."]}